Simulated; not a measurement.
{"formula": "K2Hg(CN)4", "space_group": "Fd-3m", "property": "the elastic constants, and the bulk, shear and Young's moduli", "method": {"name": "small strains, starting from the crystal as relaxed in r²SCAN+rVV10", "program": "our DFT code", "run_in": "r²SCAN+rVV10", "as_run": ["Our DFT code strained the relaxed crystal, in r²SCAN+rVV10."], "in_general": "The cell is strained slightly along each independent direction, its atoms are relaxed, and the elastic constants are read from the stresses, in the ground state's own method and magnetic order. The moduli are Hill's means for a dense polycrystal at 0 K. They say how a perfect crystal gives at first, and nothing of when it yields or breaks. Our DFT code, VASP or ABINIT gives the forces and stresses, and our own scripts fit the constants to them. Outside our DFT code they also relax the atoms, and they correct VASP's stress for its cutoff."}, "notes": ["Our DFT code strained the relaxed crystal, in r²SCAN+rVV10."], "structure": {"origin_choice": 2, "cell": {"a": 12.714}, "sites": [["K", "16c", 0, 0, 0], ["Hg", "8b", 0.375, 0.375, 0.375], ["C", "32e", 0.276, 0.276, 0.276], ["N", "32e", 0.2232, 0.2232, 0.2232]], "relaxed_in": "r²SCAN+rVV10", "starting_structure": "a calculated one from the Materials Project"}, "values": {"bulk_modulus_in_GPa": 19, "shear_modulus_in_GPa": 2, "Young's_modulus_in_GPa": 6}, "notes_on_the_results": {"notes": ["Elastic constants in GPa (atoms relaxed under strains of about 1%): C₁₁ = 23.2, C₁₂ = 16.7, C₄₄ = 1.5.", "A polycrystal, by Hill's mean: bulk modulus 18.9 GPa, shear modulus 2.0 GPa, Young's modulus 5.9 GPa, Poisson's ratio 0.45."]}, "run_times": {"this_calculation": ["Our DFT code, r²SCAN+rVV10 relaxation in a fixed cell for the elastic constants, 3 runs (22 atoms, 4×4×4 k-mesh): from 7 s (1 step) to 16 s (5 steps) on 16 vCPUs, summing to 37 s."]}}